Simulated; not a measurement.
{"material": "amorphous Ta₅₂Ga₂₆Bi₂₂ oxide", "nominal_atomic_percent": {"Bi": 7.28, "Ga": 8.61, "O": 66.89, "Ta": 17.22}, "how_its_cells_were_made": "The learned potential PET-MAD-S 1.6 cooled 6 melts of about 101 atoms (starting temperature 3800 to 4300 K) at 84 to 95 K/ps, with its pressure corrected to DFT's, to 45% of their starting temperature, and then to 300 K in a few ps. VASP, in r²SCAN+rVV10 without spin, then relaxed each glass's atoms and volume at 0 K. Springs kept the hot anions from pairing. So fast a quench leaves more disorder than a real glass has, and the composition may really crystallise or unmix.", "cells": 6, "density": {"method": "The volume that VASP's r²SCAN+rVV10 gave after the learned potential's quench.", "known_error": "It was 4% from the measured density (root mean square) in 45 oxide glasses and dense films.", "g_per_cm3": 7.34}, "thermal_conductivity": {"method": "Calculated by the harmonic theory of Allen and Feldman, in r²SCAN+rVV10 without spin, by our plane-wave PAW DFT code. That relaxed each cell's atoms again at its volume, to 0.003 eV/Å, and found its force constants by perturbation theory, at 500 eV and Γ. They were interpolated to 4×4×4 wavevectors, with the long-ranged forces of the Born charges. A mode's diffusivity sums its couplings to the others by the heat flux, and we gave that sum's delta function a Gaussian's standard deviation of 0.99 to 1.1 meV, which is four spacings of the lower half of the modes. The modes have Bose–Einstein statistics, and the structure is frozen at every temperature. Anharmonicity, the long free paths of sound waves, any electrons' heat and a film's interfaces are left out.", "known_error": "It usually reads low, and it failed its check on films. For about 55 bulk oxide glasses at room temperature, it gave a median 0.8 of the measured value, and 0.65 to 1.1 for eight in ten. About a quarter of those were measured as diffusivities, which we multiplied by our own heat capacities. For 19 oxide and nitride films the median was 0.8 too, but that range was 0.5 to 1.6, and it predicted the changes between one laboratory's films no better than assuming none. In–Zn and In–Ga–Zn oxides read 0.45 to 0.75, and no oxide of Hf or Zr could be checked. Other temperatures are nearly unchecked, and the cold values can be much lower still, as Si₃N₄'s was at 100 K.", "numerical_tests": "In tests on three to fourteen oxide cells each, other k-points, a higher cutoff or HSE06 moved the value at 300 K by under 2%. Twice the atoms moved Al₂O₃'s by 2%, and SiO₂'s by −1 ± 8%. VASP's force constants, with our own sum, agreed within 3% in two cells.", "cautions": ["Some of these results are doubtful; see the notes after them."], "at_300_k_w_per_m_k": 0.61, "its_standard_error_over_the_cells": 0.01, "by_cell_at_300_k_w_per_m_k": {"1": 0.617, "2": 0.597, "3": 0.616, "4": 0.584, "5": 0.666, "6": 0.577}, "thermal_diffusivity_at_300_k_mm2_per_s": 0.277, "by_temperature_w_per_m_k": {"100 K": 0.323, "150 K": 0.431, "200 K": 0.509, "250 K": 0.567, "300 K": 0.61, "400 K": 0.665, "500 K": 0.697, "600 K": 0.716}, "notes_on_the_results": {"cautions": ["In cell 5, some interpolated modes away from Γ are imaginary, and are left out."]}}, "minimum_thermal_conductivity": {"method": "Cahill and Pohl's formula, for comparison, with the speeds of sound from Voigt's averages of VASP's r²SCAN+rVV10 elastic constants. For those a learned potential proposed how the ions follow a strain.", "known_error": "For about 75 oxides and nitrides, the value at 300 K was a median 1.0 times the measured one, and 0.7 to 1.6 for eight in ten. Such cells' Young's moduli average about a fifth under the measured ones, so the speeds are probably a tenth low.", "longitudinal_and_transverse_speeds_km_per_s": [3.65, 1.98], "at_300_k_w_per_m_k": 0.68, "at_high_temperature_w_per_m_k": 0.72}, "thermodynamics": {"method": "Our harmonic sums over the same r²SCAN+rVV10 modes of our DFT code, at constant volume.", "known_error": "They weren't checked against measurements. They leave out anharmonicity, expansion, the glass transition and the configurational entropy.", "heat_capacity_j_per_g_k": {"100 K": 0.139, "150 K": 0.197, "200 K": 0.241, "250 K": 0.274, "300 K": 0.299, "400 K": 0.332, "500 K": 0.351, "600 K": 0.363}, "vibrational_entropy_at_300_k_j_per_k_and_mole_of_atoms": 22.0, "zero_point_energy_mev_per_atom": 67.4}, "vibrations": {"method": "Our sums over the same harmonic r²SCAN+rVV10 modes and Allen–Feldman diffusivities of our DFT code, with the cells pooled. A participation ratio is 1 where all atoms share a mode's energy equally.", "known_error": "They weren't checked against measurements. In four cells of various glasses, VASP's wavenumbers agreed within about 5 cm⁻¹ (root mean square). So small a cell describes the lowest band poorly, and overstates a localised mode's participation ratio.", "columns": ["per cent of the modes", "their mean diffusivity in mm²/s", "per cent of the conductivity at 300 K", "their mean participation ratio at Γ", "per cent of the infrared intensity at Γ, by the Born charges of every cell"], "by_wavenumber_per_cm": {"0 to 100": [13.9, 0.405, 26.6, 0.23, 1.5], "100 to 200": [18.5, 0.269, 22.7, 0.35, 5.2], "200 to 300": [16.3, 0.266, 18.4, 0.37, 14.4], "300 to 400": [12.6, 0.252, 12.1, 0.32, 16.2], "400 to 500": [11.1, 0.208, 7.6, 0.23, 12.3], "500 to 600": [8.2, 0.191, 4.3, 0.16, 15.7], "600 to 700": [7.5, 0.248, 4.2, 0.18, 18.6], "700 to 800": [5.2, 0.293, 2.8, 0.18, 10.2], "800 to 900": [4.4, 0.207, 1.3, 0.14, 3.7], "900 to 1000": [2.2, 0.083, 0.2, 0.08, 2.0], "1000 to 1100": [0.1, 0.011, 0.0, 0.04, 0.1]}}, "dielectric_response": {"method": "Perturbation theory in r²SCAN+rVV10 by our DFT code, on a shifted 2×2×2 mesh, with the ions' part from the harmonic modes at Γ. One soft mode can dominate that part in a cell, so these are medians over every cell.", "known_error": "These weren't themselves checked against measurements. In 356 oxide cells both constants were a median 2% above those of a method in VASP, whose static constant erred by about 25% against measured oxides. That one was 1.6 to 1.8 times too high for five of nine films with much La or Zr, and only 0.4 to 0.6 of the four highest measured constants, those of Nb₂O₅, SrTa₂O₆, LaLuO₃ and a bismuth borate.", "electronic_dielectric_constant": 4.24, "static_dielectric_constant": 21.0, "mean_born_charges_e": {"Bi": 4.1, "Ga": 3.18, "O": -2.41, "Ta": 5.94}}, "run_times": ["r²SCAN+rVV10 relaxation, perturbation theory with a field and Allen–Feldman sums in our DFT code, 6 runs (97 to 103 atoms): 588 to 748 s each on 16 vCPUs (AMD EPYC)."]}